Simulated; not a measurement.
{"title": "A matched pair for the selective deposition of HfO₂: Hf(MeCp)₂Me₂, with Hacac as the inhibitor, on W(110) and on SiO₂", "precursor": "Hf(MeCp)₂Me₂ [dimethylbis(methylcyclopentadienyl)hafnium]", "inhibitor": "Hacac [acetylacetone (enol)]", "co-reactant": "H₂O [water]", "series": ["Selective deposition: each precursor, after Hacac [acetylacetone (enol)], on two surfaces. The first is bare W(110), and the second is amorphous SiO₂ with 4.1 OH per nm²", "Selective deposition: Hf(MeCp)₂Me₂ [dimethylbis(methylcyclopentadienyl)hafnium], after each inhibitor, on two surfaces. The first is bare W(110), and the second is amorphous SiO₂ with 4.1 OH per nm²"], "method": "Plane-wave PAW DFT, on periodic slabs. Learned potentials quenched any glass and proposed the poses and paths, and r²SCAN+rVV10 refined the lowest, so it gives the structures, bond lengths and charges. The other functionals' energies are single points on those structures, with hybrids only where the slab has a gap. A lower pose or path may exist, and only a few sorts of first reaction were searched. On a layer those were up to three sorts at what is left of the surface, and one attack on the inhibitor.", "known_errors": "Such calculations failed our test of whether they predict a measured selectivity. A kinetic rule, which we fixed beforehand, turned their energies into a call of growth on one surface, on the other, or with no selectivity. It was right for 22 of 50 published cases (44%), where always saying “no selectivity” is right for 25. Of the 25 selective cases it got 6 and had 3 backwards, and it called 9 of the other 25 selective. Where all the functionals agreed it was right for 19 of 38. On 24 further cases it got 11, as does that same guess. This tests the slabs, the energies and that rule together, and says nothing of any one energy's accuracy. The simpler comparisons of rates that are given here weren't tested themselves, and neither they nor the methods' agreement should be read as a forecast of whether or where a film grows. Each surface is one small, ideal patch, which is taken to stay as it is. A rate is that of the most reactive site that was found, however scarce, so a face with few such sites can seem as reactive as one with many. Steps, grain boundaries, dirt, later reactions, the precursor's decomposition in the gas and the growth of nuclei are left out, so a ratio of first steps' rates isn't a film's selectivity. This method's transition states missed our check against measurements: r²SCAN+rVV10 put 18 of 19, mostly of small molecules on silicon and metals, lower against the gas than experiments do, and was off by 0.38 eV on average (76% of their mean size, or 3.7 decades in a rate at 250 °C), and rev-vdW-DF2 by 0.30 eV (59%). A second check judged r²SCAN+rVV10's mean errors by pass marks that we fixed beforehand. Its measurements are mostly of small molecules, and its desorptions mostly of weakly bound ones, near 200 K. The 55 free-energy barriers to desorption from metals were 22% off, mostly too high, which passes, but is no better than guessing one value for all (rev-vdW-DF2 was 30% off, mostly too low, and misses). Without Au and Ag r²SCAN+rVV10's error is 32%, which would miss. The 31 on bare oxides and graphite were 18% off, which passes (rev-vdW-DF2 was 29% off, and misses). The 20 prefactors of desorption were 1.5 decades off, mostly too high, which only just passes, but is no better than guessing one value for all. The 16 free-energy barriers to a first reaction on metals were 26% off, mostly too low, which misses (rev-vdW-DF2 was 26% off, mostly too low, and misses). The 14 free-energy barriers to a layer's decomposition on metals were 51% off, mostly too high, which misses, and is no better than guessing one value for all (rev-vdW-DF2 was 50% off, and misses). The worst was four times too high, in a perfect layer that left its fragments no free site, and 3 more layers gave no value. The 10 chances that a precursor reacts at a collision were 4.2 decades off, too high in 8, which misses, and is no better than guessing one value for all (rev-vdW-DF2 was 4.0 decades off, too high in 8, and misses). About half of those references are our estimates from the dose that saturates a face, whereas the calculation is for its best site. The 12 chances that H₂ or CH₄ reacts at a collision with a metal were 1.6 decades off, too high in 12, which passes (rev-vdW-DF2 was 1.0 decades off, too high in 10, and passes). The 43 full layers' densities were 27% off, which misses. On metals the outcome was right for 42 of 43 molecules that react on heating, and 18 of 27 that leave whole, which misses. Another 5 of its slowest cases hadn't ended. No rate was checked for a precursor of Mo, Ru or Hf, on a native oxide, or for any precursor on a layer. The SiO₂ slab isn't in its lowest form. The values here count from the slab as it was prepared, unless they say otherwise.", "definitions": "Energies are electronic ones, in eV, with no zero-point term. A binding energy, a top and a reaction energy count from the surface and the molecule apart, and are negative where they lie lower. A reaction's top is its highest saddle, or what stands in for one, and its products may lie higher still. Its barrier is that top above the whole molecule's bound state, as it's given. No barrier was searched between that state and the gas or a path's start, so the desorption barrier is taken as the binding's size. A reaction's values are those of the site where its path was followed, and its product may lie lower at another. A table of the fastest reaction's rates takes each method's own fastest at each temperature. But on a layer each reaction's way in from the gas was followed too, and gives the top where it's the harder step. A layer's loss counts from the intact layer, with any co-reactant apart. It's that of one of the better-held molecules, so a weaker one may go sooner, and the last ones later. A method that has no value for it is given r²SCAN+rVV10's in the fates. Those and the uptakes are a freshly dosed layer's, before any co-reactant. A star marks what is bound to the surface, and ·H a molecule or ligand that has taken up a hydrogen.", "rates": {"about": "Rates are by transition-state theory, from each named method's energies on r²SCAN+rVV10's structures, with a value for each temperature. The spread is the range of the methods' logarithms. rev-vdW-DF2 and optB88-vdW are close kin, so their agreement shows little. Gases are ideal, with their translation, rigid rotation, symmetry number and spin. Calculated vibrations are r²SCAN+rVV10's harmonic ones, of the whole molecule and of the surface's light atoms that it engages. A small imaginary one counts as real, and any under 50 cm⁻¹ is raised to that. Estimated vibrations come from a rule of ours, which turns a gas's rigid motions into soft vibrations and is fitted to calculated ones, so their prefactors are only typical ones. On 919 calculated states, most of them outside that fit, it misses the free energy's thermal part by 12% on average (about 13-fold in a rate at 280 °C), and by far more with bulky ligands, so it's shifted to match a like calculated state where there is one. For a bulky precursor that is bonded or reacting on an insulator's layer, that shift instead comes from fits of ours to how tightly its structure is held, made on about 4,000 calculated states. With each face left out in turn, they miss those states' thermal part by 5% on average (about threefold in a rate at 250 °C). They're less sure in the most crowded states, and at a top that is no saddle. On a conductor's layer the same fits are used, and are less sure, since they were made on insulators. They're corrected there by half of their mean miss on the clean face, for that precursor or else for others. Every site is taken to cover 0.2 nm², to match the calculated one, to ignore its neighbours and to trap each molecule that strikes it while it's empty. Desorption follows from that by detailed balance. “At once” marks a constant over kT/h, about 10¹³ s⁻¹, where this theory fails and no spread is given. A reaction's rate is how fast an unreacted site is converted for good, if that were its only reaction. A product can fall back until its by-product leaves, or until a further step uses it up, which is assumed to take a second. Only the time that a site spends unreacted is counted, so a rate can exceed that step's. A layer's group that leaves as a molecule counts as lost only once it's in the gas. An H atom that splits off an arriving molecule on a metal is assumed not to return. The rate includes the wait for a molecule, so it can't exceed the collisions, and methods that all reach that limit may still differ on the barrier. Tunnelling, other conformers and a weakly bound molecule's free gliding are left out, so the spread isn't the whole error. These are single steps on an ideal face, and not rates of growth.", "celsius": [150, 250, 350], "pressures_Pa": {"precursor": 10, "inhibitor": 100, "co-reactant": 100}}, "surfaces": {"W(110)": {"is": "bare W(110)", "work_function_eV": {"r²SCAN+rVV10": 4.99}}, "SiO₂": {"is": "amorphous SiO₂ with 4.1 OH per nm²", "note": "This is one patch of 1.5 nm² of one glass, whose sites differ from each other and from other patches'. It has strained small rings, and hollows about 5 Å deep.", "slab's_band_edges_from_the_vacuum_eV": {"r²SCAN+rVV10": {"highest_filled": -8.15, "lowest_empty": -1.93}, "HSE06-D3(BJ)": {"highest_filled": -9.09, "lowest_empty": -1.75}}}}, "inhibitor_on_the_clean_surfaces": {"W(110)": {"cell": "1.13 nm², 64 atoms before the gas, 3×3 k-points and 540 eV", "whole_molecule": {"shortest_distances_Å": {"its O to the face's W": 2.01, "its C to the face's W": 2.2}, "its_most_stretched_bond": "C–O, by 11%", "bader_charge_of_the_bound_molecule_e": -1.36, "binding_energy_eV": {"r²SCAN+rVV10": -3.12, "rev-vdW-DF2": -2.61, "optB88-vdW": -2.42, "spread": "0.70 eV (22%)"}, "vibrations": "calculated", "desorption": {"log10_prefactor_per_second_at_250_C": 20.7, "log10_rate_constant_per_second": {"r²SCAN+rVV10": [-16.9, -9.7, -4.8], "rev-vdW-DF2": [-10.7, -4.7, -0.6], "optB88-vdW": [-8.5, -2.9, 0.9], "spread": [8.4, 6.8, 5.7]}}}, "fastest_reaction_by_r²SCAN+rVV10_at_250_C": {"equation": "Hacac → C₅H₇O₂* + H*, by C–H scission", "doubts": ["Some of these results are doubtful; see the notes after them."], "sort": "scission of one of its C–H bonds", "lengths_at_its_top_Å": {"C–H, parting": 1.46}, "bader_charge_of_the_gas's_atoms_at_its_end_e": -1.91, "barrier_eV": {"rev-vdW-DF2": 0.18, "optB88-vdW": 0.21}, "vibrations": "calculated", "log10_prefactor_per_second_at_250_C": 13.2, "notes_on_the_results": {"doubts": ["Its reaction energy is that of a lower form of the product, to which no way was calculated."]}}, "log10_rate_of_the_fastest_reaction_per_site_per_second": {"r²SCAN+rVV10": [5.4, 5.4, 5.3], "rev-vdW-DF2": [5.4, 5.4, 5.3], "optB88-vdW": [5.4, 5.4, 5.3], "spread": [0.0, 0.0, 0.0]}, "other_reactions": [{"equation": "Hacac → acac* + H*, by O–H scission"}]}, "SiO₂": {"cell": "1.45 nm², 101 atoms before the gas, 1×1 k-points and 540 eV", "whole_molecule": {"shortest_distances_Å": {"its O to the face's H": 1.67}, "bader_charge_of_the_bound_molecule_e": 0.05, "binding_energy_eV": {"r²SCAN+rVV10": -1.15, "rev-vdW-DF2": -1.07, "optB88-vdW": -1.32, "HSE06-D3(BJ)": -1.18, "ωB97M-V": -1.15, "spread": "0.25 eV (22%)"}, "vibrations": "calculated", "desorption": {"log10_prefactor_per_second_at_250_C": 18.1, "log10_rate_constant_per_second": {"r²SCAN+rVV10": [5.5, 7.9, 9.5], "rev-vdW-DF2": [6.5, 8.7, 10.2], "optB88-vdW": [3.5, 6.3, 8.2], "HSE06-D3(BJ)": [5.1, 7.6, 9.3], "ωB97M-V": [5.5, 7.9, 9.6], "spread": [3.0, 2.4, 2.0]}}}, "fastest_reaction_by_r²SCAN+rVV10_at_250_C": {"equation": "OH* + Hacac → acac* + H₂O", "doubts": ["Some of these results are doubtful; see the notes after them."], "sort": "condensation of its O–H with the face's O–H group", "lengths_at_its_top_Å": {"O–H, parting": 1.37, "Si–O, parting": 1.82, "H–O, forming": 1.07, "Si–O, forming": 1.77}, "barrier_eV": {"r²SCAN+rVV10": 1.35, "rev-vdW-DF2": 1.36, "optB88-vdW": 1.5, "HSE06-D3(BJ)": 1.45, "ωB97M-V": 1.43, "spread": "0.15 eV (11%)"}, "desorption_barrier_of_the_by_product_eV": {"r²SCAN+rVV10": 0.53, "rev-vdW-DF2": 0.36, "optB88-vdW": 0.45, "HSE06-D3(BJ)": 0.33, "ωB97M-V": 0.49, "spread": "0.20 eV (38%)"}, "vibrations": "calculated", "log10_prefactor_per_second_at_250_C": 11.8, "notes_on_the_results": {"doubts": ["A stretch of its way has no located saddle, and a higher one may lie there."]}}, "log10_rate_of_the_fastest_reaction_per_site_per_second": {"r²SCAN+rVV10": [-4.3, -3.6, -3.2], "rev-vdW-DF2": [-5.4, -4.6, -4.0], "optB88-vdW": [-4.3, -3.5, -3.0], "HSE06-D3(BJ)": [-4.3, -4.2, -3.7], "ωB97M-V": [-4.2, -4.0, -3.8], "spread": [1.2, 1.1, 1.0]}, "other_reactions": [{"equation": "Hacac → acac* + H*, by O–H scission, opening one of the face's Si–O bonds", "notes_on_the_results": {"doubts": ["At 250 °C its product mostly falls back."]}}]}}, "inhibitor_layers": {"W(110)": {"form": "a layer of C₅H₇O₂ from Hacac, held by C–W and O–W bonds (Hacac → C₅H₇O₂* + ½ H₂)", "molecules_in_the_cell": 4, "molecules_per_nm2": 2.7, "height_Å": 4.1, "bonds_to_the_face": {"C–W": {"for_each_molecule": 4.0, "mean_Å": 2.34}, "O–W": {"for_each_molecule": 4.5, "mean_Å": 2.16}}, "share_of_the_face_hidden_from_above": 0.91, "widest_opening_from_above_Å": 1.3, "widest_opening_with_one_missing_Å": 5.1, "energy_of_adding_the_first_eV": {"r²SCAN+rVV10": -3.42, "rev-vdW-DF2": -3.03, "optB88-vdW": -3.04, "spread": "0.39 eV (11%)"}, "loss_by_H₂O": {"equation": "C₅H₇O₂* + H₂O → Hacac + OH*", "doubts": ["Some of these results are doubtful; see the notes after them."], "top_eV": {"r²SCAN+rVV10": 0.13, "rev-vdW-DF2": 0.26, "optB88-vdW": 0.24, "spread": "0.13 eV (100%)"}, "note": "In r²SCAN+rVV10 its top is crossed far faster than this, and the rate is set by the escape of what leaves.", "reaction_energy_with_the_by_product_adsorbed_eV": {"r²SCAN+rVV10": 0.06, "rev-vdW-DF2": 0.15, "optB88-vdW": 0.13, "spread": "0.09 eV"}, "reaction_energy_with_the_by_product_in_the_gas_eV": {"r²SCAN+rVV10": 2.45, "rev-vdW-DF2": 2.14, "optB88-vdW": 2.11, "spread": "0.34 eV (14%)"}, "the_same_with_the_product_settled_to_a_lower_form_which_the_rates_do_not_use_eV": {"r²SCAN+rVV10": 1.88, "rev-vdW-DF2": 1.63, "optB88-vdW": 1.62, "spread": "0.26 eV (14%)"}, "vibrations": "calculated", "notes_on_the_results": {"doubts": ["The layer is crowded, in that its weakest molecule gains 0.5 eV less than a lone one in r²SCAN+rVV10. Any one molecule's loss can relieve that, so a fast loss may only thin the layer."]}}}, "SiO₂": {"doubts": ["Some of these results are doubtful; see the notes after them."], "molecules_in_the_cell": 1, "molecules_per_nm2": 0.7, "height_Å": 4.3, "bonds_to_the_face": {"O–Si": {"for_each_molecule": 2.0, "mean_Å": 1.82}}, "hydrogen_bonds": {"the face's O–H to its O": {"for_each_molecule": 1.0, "mean_Å": 1.97}}, "share_of_the_face_hidden_from_above": 0.24, "widest_opening_from_above_Å": 8.0, "face's_protons_left_in_the_cell": {"O–H": 7}, "energy_of_adding_the_first_eV": {"r²SCAN+rVV10": -1.19, "rev-vdW-DF2": -1.0, "optB88-vdW": -1.19, "HSE06-D3(BJ)": -1.16, "ωB97M-V": -1.25, "spread": "0.25 eV (21%)"}, "notes_on_the_results": {"doubts": ["By r²SCAN+rVV10 this form wouldn't be taken up in 100 s at 100 Pa and then stay for a second, between 100 and 300 °C, so the layer may not form.", "The layer that we call full hides 24% of the face, not counting the face's own groups, and has an opening 8.0 Å wide. One more molecule can be added, and only our criterion on its energy stops the layer there."]}}}, "precursor_on_a_full_layer": {"W(110)": {"cell": "1.48 nm², with 140 atoms in the slab and its layer, 2×2 k-points and a cutoff of 540 eV", "not_searched": ["The clean face's reaction Hf(MeCp)₂Me₂ → Hf(MeCp)₂Me* + Me* wasn't searched here."], "whole_molecule": {"shortest_distances_Å": {"its H to an inhibitor's H": 2.02}, "height_of_its_Hf_above_the_undisturbed_layer's_highest_heavy_atom_Å": 3.7, "bader_charge_of_the_bound_molecule_e": 0.0, "binding_energy_eV": {"r²SCAN+rVV10": -0.7, "rev-vdW-DF2": -0.59, "optB88-vdW": -0.85, "spread": "0.26 eV (37%)"}, "vibrations": "estimated", "desorption": {"log10_prefactor_per_second_at_250_C": 18.4, "log10_rate_constant_per_second": {"r²SCAN+rVV10": [11.4, 12.7, "at once"], "rev-vdW-DF2": [12.7, "at once", "at once"], "optB88-vdW": [9.6, 11.3, 12.4], "spread": [3.1, null, null]}}}, "fastest_reaction_by_r²SCAN+rVV10_at_250_C": {"equation": "Hf(MeCp)₂Me₂ → C₁₄H₁₉Hf* + H*, by C–H scission", "doubts": ["Some of these results are doubtful; see the notes after them."], "sort": "scission of one of its C–H bonds", "lengths_at_its_top_Å": {"C–H, parting": 1.85}, "barrier_eV": {"r²SCAN+rVV10": 2.19, "rev-vdW-DF2": 2.18, "optB88-vdW": 2.24, "spread": "0.06 eV (3%)"}, "reaction_energy_eV": {"r²SCAN+rVV10": 0.31, "rev-vdW-DF2": 0.56, "optB88-vdW": 0.34, "spread": "0.25 eV (81%)"}, "vibrations": "estimated", "log10_prefactor_per_second_at_250_C": 12.2, "notes_on_the_results": {"doubts": ["Its product has a HfC₁₄H₁₉ with no bond to the face or the layer. Whether that would stay wasn't calculated."]}}, "log10_rate_of_the_fastest_reaction_per_site_per_second": {"r²SCAN+rVV10": [-18.2, -15.2, -13.1], "rev-vdW-DF2": [-19.5, -16.3, -14.0], "optB88-vdW": [-17.1, -14.3, -12.3], "spread": [2.4, 2.0, 1.7]}, "other_reactions": [{"equation": "[C₅H₇O₂]* + Hf(MeCp)₂Me₂ → Me* + [C₅H₇O₂]Hf(MeCp)₂Me*, where the inhibitor's group is in square brackets", "doubts": ["Its way in between the inhibitors wasn't followed all the way from the gas, and may have a higher point.", "Some of these results are doubtful; see the notes after them."], "r²SCAN+rVV10": {"reaction_energy_eV": 0.3}, "notes_on_the_results": {"doubts": ["Its saddle wasn't followed down to the reactants and the products."]}}]}, "SiO₂": "It wasn't calculated, since this layer isn't shown to stay at any of these temperatures, by any of the methods."}, "precursor_on_a_layer_with_one_molecule_missing": {"W(110)": {"cell": "1.48 nm², with 126 atoms in the slab and its layer, 2×2 k-points and a cutoff of 540 eV", "not_searched": ["No further reaction was searched, since in the learned potential the precursor reacts freely with the face itself."], "whole_molecule": {"shortest_distances_Å": {"its C to the face's W": 2.26}, "height_of_its_Hf_above_the_undisturbed_layer's_highest_heavy_atom_Å": 1.1, "bader_charge_of_the_bound_molecule_e": -1.06, "binding_energy_eV": {"r²SCAN+rVV10": -1.54, "rev-vdW-DF2": -1.23, "optB88-vdW": -1.22, "spread": "0.32 eV (21%)"}, "vibrations": "estimated", "desorption": {"log10_prefactor_per_second_at_250_C": 20.2, "log10_rate_constant_per_second": {"r²SCAN+rVV10": [1.8, 5.3, 7.7], "rev-vdW-DF2": [5.5, 8.3, 10.2], "optB88-vdW": [5.7, 8.5, 10.3], "spread": [3.9, 3.2, 2.6]}}}, "fastest_reaction_by_r²SCAN+rVV10_at_250_C": {"equation": "Hf(MeCp)₂Me₂ → C₁₄H₁₉Hf* + H*, by C–H scission", "doubts": ["Some of these results are doubtful; see the notes after them."], "sort": "scission of one of its C–H bonds", "lengths_at_its_top_Å": {"C–H, parting": 1.41}, "barrier_eV": {"r²SCAN+rVV10": 0.97, "rev-vdW-DF2": 0.86, "optB88-vdW": 0.8, "spread": "0.17 eV (18%)"}, "top_eV": {"r²SCAN+rVV10": -0.58, "rev-vdW-DF2": -0.37, "optB88-vdW": -0.41, "spread": "0.21 eV (36%)"}, "reaction_energy_eV": {"r²SCAN+rVV10": -1.74, "rev-vdW-DF2": -1.43, "optB88-vdW": -1.51, "spread": "0.31 eV (18%)"}, "vibrations": "estimated", "log10_prefactor_per_second_at_250_C": 13.6, "notes_on_the_results": {"doubts": ["By r²SCAN+rVV10 at 250 °C its H could return within a second, so its rate holds only if that H is carried off."]}}, "log10_rate_of_the_fastest_reaction_per_site_per_second": {"r²SCAN+rVV10": [3.5, 3.9, 3.1], "rev-vdW-DF2": [3.4, 2.3, 1.5], "optB88-vdW": [3.8, 2.7, 1.8], "spread": [0.4, 1.6, 1.6]}}, "SiO₂": "It wasn't calculated, since this layer isn't shown to stay at any of these temperatures, by any of the methods."}, "comparison": {"about": "These are calculated steps on ideal slabs, and no forecast of whether or where a film grows, even where the methods agree. A rule that we built on such steps called 22 of 50 published cases of selective deposition rightly (44%), where always saying “no selectivity” gets 25. What follows comes from the same states as the rates above. The precursor's uptake is how often an empty site gains it for at least a second. Where the bound molecule stays that long, every collision is assumed to count, less any that a calculated saddle before that state turns back. Otherwise it's the collisions times the chance of its likeliest reaction that leaves its central atom there. It has a range where a product can fall back or carry that atom off, or where the whole molecule, if it ignored its neighbours, would fill most sites but leaves within a second, as the further step that uses that state up takes a second or no time. Where r²SCAN+rVV10 has a by-product leave within that second, its calculated exit is the further step, and gives no range. By our own criterion the inhibitor stays where a lone molecule takes the layer's form within 100 s at 100 Pa, and then can't return to the gas within a second. A form that loses an H to a metal, or an acidic one to a bare metallic nitride's N or a metal's adsorbed O (whose hop to the metal is assumed), stays instead unless it's over 0.2 eV uphill in free energy, with that H adsorbed or gone as H₂ at 0.1 Pa, and always where we lack the H's energy. The layer is then taken to be complete, unless heat removes one of its molecules, or takes one over the top of a scission on a metal (other than a β hydrogen's), within a second, which may only thin it, and the precursor then has no rate. Nor has it where a form that wouldn't last crosses such a top, or loses one of two fragments other than H, sooner than it returns to the gas. Otherwise, where no form stays the surface is taken to be clean, though a few molecules may still break there, and where only another form does, whose layer wasn't calculated, the precursor has no rate. A layer is full by our own cut-off on what a further molecule gains, and a missing molecule's site is as it was before the inhibitor came. Further bonds, cross-links and reactions of a molecule's leftover ligands are left out, and only a few sorts of loss were searched. A form that has given off a by-product is assumed not to return, though on a hydroxylated oxide it might, by taking a neighbouring OH's proton.", "the_inhibitor's_fate": {"W(110)": {"note": "These leave out its decomposition, which has no calculated rate.", "r²SCAN+rVV10": ["stays unless it decomposes", "stays unless it decomposes", "stays unless it decomposes"], "rev-vdW-DF2": ["stays unless it decomposes", "stays unless it decomposes", "stays unless it decomposes"], "optB88-vdW": ["stays unless it decomposes", "stays unless it decomposes", "stays unless it decomposes"]}, "SiO₂": {"r²SCAN+rVV10": ["reacts too slowly to stay", "doesn't stay", "doesn't stay"], "rev-vdW-DF2": ["reacts too slowly to stay", "doesn't stay", "doesn't stay"], "optB88-vdW": ["reacts too slowly to stay", "doesn't stay", "doesn't stay"], "HSE06-D3(BJ)": ["reacts too slowly to stay", "doesn't stay", "doesn't stay"], "ωB97M-V": ["reacts too slowly to stay", "reacts too slowly to stay", "doesn't stay"]}}, "log10_of_the_precursor's_uptake_on_W(110)_over_that_on_SiO₂": {"without the inhibitor": {"r²SCAN+rVV10": [0.7, 1.7, 2.4], "rev-vdW-DF2": [1.4, 2.3, 2.9], "optB88-vdW": [0.0, 0.1, 0.4], "spread": [1.4, 2.2, 2.5]}}, "at_250_C": {"the inhibitor": "By r²SCAN+rVV10, on W(110) the inhibitor stays unless it decomposes, and on SiO₂ it doesn't stay. On W(110) the layer's form comes from scission of its O–H bond, but a lone molecule mostly reacts by scission of one of its C–H bonds, from which no way to that form was calculated. On W(110) no rate is given for the layer's loss by heat. On SiO₂ the inhibitor would react in about 10^3.6 s, so a longer dose or a slightly lower barrier would leave some of it.", "without the inhibitor": "By r²SCAN+rVV10, on W(110) the precursor binds by 2.8 eV and stays, and is assumed to be taken up at every collision, which is an upper limit, as any barrier on its way in is left out. On W(110) its bound state already has a bond far longer than in the gas, and so is partly reacted. On SiO₂ the precursor is taken up by reacting (O–H* + Hf(MeCp)₂Me₂ → O–Hf(MeCp)₂Me* + CH₄), at about 10^2 s⁻¹. Its calculated uptake is at least tenfold faster on W(110) by r²SCAN+rVV10 and rev-vdW-DF2, but within tenfold on the two by optB88-vdW. It's over 1 s⁻¹ on both by all 3 methods."}}, "run_times": {"about": "Measured hours of all the calculations that this pair draws on, most of which other records share. A card is a GPU.", "programs": ["dft", "dft", "PET-MAD-S 1.6.0", "dft-python", "simple-dftd3 1.7"], "r²SCAN+rVV10": {"core_hours": 1507.06, "card_hours": 1.55}, "rev-vdW-DF2": {"core_hours": 133.62}, "optB88-vdW": {"core_hours": 147.44}, "HSE06-D3(BJ)": {"core_hours": 1.47, "card_hours": 0.1}, "ωB97M-V": {"core_hours": 6.08, "card_hours": 0.23}, "searches, and other runs": {"core_hours": 573.06, "card_hours": 0.29}}}